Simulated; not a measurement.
{"formula": "Zn2MnSe3", "space_group": "Cc", "property": "relaxed structure and formation energy", "method": {"name": "r²SCAN", "program": "dft", "known_error": "On compounds other than oxides and halides in our tests, it missed measured formation enthalpies by 0.06 eV per atom and volumes by 1.6% on average. Its competing phases and elements may have used one too. Put on one zero, their energies agreed within 0.13 meV per atom in nine of ten, but about one magnetic run in fifty ended in another state."}, "notes": ["A learned potential took the relaxation's first steps, and DFT finished it. No distortion of lower symmetry was looked for, except any that an order of spins or orbitals brings, so the crystal may be unstable against one.", "The hull is built from a list of measured and predicted phases of these elements, in the same method. Most of those were relaxed by a learned potential and then loosely by DFT, which in a few left the potential's cell as it was.", "In our tests the cohesive energies of 22 transition metals missed by 0.4 eV per atom on average, and a compound carries its elements' errors in proportion.", "A label such as Zn1 counts that element's sites, in the structure's order.", "The formation energy is relative to hcp Zn, antiferromagnetic δ-Mn (lower in r²SCAN than its usual form) and trigonal Se.", "Our list of phases has no other structure of this formula, so none was compared.", "Its gap is called direct or indirect in the zone of the magnetic cell, which is twice as large as the crystal's primitive cell and folds its bands.", "r²SCAN can choose the wrong magnetic order, or give one to a crystal that really has none."], "caution": "Some of these results are doubtful; see the notes after them.", "values": {"formation_energy_eV_per_atom": -0.871, "energy_above_hull_meV_per_atom": 10, "cohesive_energy_eV_per_atom": 3.16, "band_gap_eV": 2.08, "gap_is_direct": true, "least_direct_gap_eV": 2.08, "density_g_per_cm3": 4.98, "volume_Å3_per_atom": 23.5, "magnetic_order": "antiferromagnetic", "kind_of_order_is_decided_in_this_method": true, "net_moment_μB_per_formula_unit": 0.0, "dimensions_of_bonding": 3, "is_polar": true, "nearest_neighbours_Å": {"Zn–Se": 2.45, "Mn–Se": 2.52}, "neighbours": {"Zn1": "4 Se (1 at 2.45 and 3 at 2.46 Å) [ZnSe₄ tetrahedron]", "Zn2": "4 Se at 2.46 Å [ZnSe₄ tetrahedron]", "Mn": "4 Se (2 at 2.52 and 2 at 2.53 Å) [MnSe₄ tetrahedron]", "Se1": "3 Zn at 2.46 Å and 1 Mn at 2.53 Å", "Se2": "3 Zn at 2.46 Å and 1 Mn at 2.53 Å", "Se3": "2 Zn at 2.45 and 2.46 Å and 2 Mn at 2.52 Å"}, "lowest_mixture_of_other_formulas": [{"formula": "ZnSe", "space_group": "F-43m", "share_of_atoms": 0.667, "formation_energy_eV_per_atom": -0.851, "structure_is_from": "the Materials Project"}, {"formula": "MnSe", "space_group": "F-43m", "share_of_atoms": 0.333, "formation_energy_eV_per_atom": -0.94, "structure_is_from": "the Materials Project"}], "energy_above_that_mixture_meV_per_atom": 10}, "structure": {"cell": {"a": 7.024, "b": 12.175, "c": 6.989, "beta": 109.31}, "sites": [["Zn", "4a", -0.0001, 0.0835, -0.0004], ["Zn", "4a", 0, 0.2474, 0.5], ["Mn", "4a", 0.0007, 0.4165, 0.9994], ["Se", "4a", 0.1184, 0.0822, 0.3721], ["Se", "4a", 0.1285, 0.2461, 0.8731], ["Se", "4a", 0.1297, 0.412, 0.3807]], "relaxed_in": "r²SCAN", "before_relaxation": {"source": "a calculated one from the Alexandria database", "space_group": "Cc", "cell": {"a": 7.08, "b": 12.288, "c": 7.08, "beta": 109.39}, "sites": [["Zn", "4a", 0, 0.083, 0], ["Zn", "4a", 0.001, 0.2486, 0.5003], ["Mn", "4a", 0.0005, 0.4152, 0.9993], ["Se", "4a", 0.121, 0.0828, 0.373], ["Se", "4a", 0.1277, 0.2467, 0.8735], ["Se", "4a", 0.1283, 0.4139, 0.3795]]}}, "notes_on_the_results": {"notes": ["Through its 4 Se, each Zn shares corners with 7 Zn (Zn–Se–Zn 110 to 112°) and 5 Mn. Through its 4 Se, Mn shares corners with 10 Zn and 2 Mn (Mn–Se–Mn 107°).", "The MnSe in the mixture lies 40 meV per atom below its usual form, which is in space group Fm-3m (COD 1541251).", "The relaxed crystal is itself among the listed phases, one from Alexandria.", "Without a U, the gap in r²SCAN of a compound with moments on an open d shell can be several times too narrow."]}, "run_times": {"relaxation_and_ground_state": ["The learned potential PET-OMat, first guess at the structure, which DFT may not use (12 atoms): 10 s on 4 vCPUs (Intel Xeon).", "r²SCAN single point, 5 runs (12 atoms, spin-polarised): from 24 s (36 k-points, light settings) to 30 s (36 k-points) on 4 vCPUs (AMD EPYC), summing to 2.2 min.", "r²SCAN single point, 10 runs (spin-polarised): from 13 s (24 atoms, 18 k-points, light settings) to 55 s (24 atoms, 80 k-points) on 16 vCPUs (AMD EPYC), summing to 3.4 min.", "r²SCAN relaxation, 2 runs (spin-polarised): 20 s (12 atoms, 36 k-points, 5 steps) and 32 s (24 atoms, 24 k-points, 4 steps) on 16 vCPUs (AMD EPYC).", "r²SCAN single point with band energies, 2 runs (24 atoms, 80 k-points, spin-polarised): 97 s (bands at 30 k-points) and 2.9 min (bands at 103 k-points) on 16 vCPUs (AMD EPYC).", "Together these used 2.5 vCPU-hours."]}}